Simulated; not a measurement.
{"formula": "La5Pd2As", "space_group": "I4/mcm", "property": "electric field gradients and quadrupole couplings", "method": {"name": "r²SCAN", "program": "dft", "known_error": "In our tests on 74 crystals, none a known magnet or with a U, 83 quadrupole couplings lay typically 10% from the measured ones, but small ones can be far off, and in four salts with nearly degenerate d orbitals Fe's Mössbauer splittings were mostly 1.6 to 3 times too large."}, "notes": ["The gradients are for atoms at rest. Vzz is the tensor's principal value of largest size. A coupling is the size of eQVzz/h, for the isotope's tabulated quadrupole moment Q (Stone, IAEA, INDC(NDS)-0833, 2021). A site's number counts its element's sites in the structure's order.", "The gradients are those of the magnetic state, whose order, uneven filling of the orbitals or slight distortion can give a site a gradient or an asymmetry that the structure's symmetry forbids. Where it makes a site's atoms differ, the largest is given. An NQR line leaves out the hyperfine field of that order, which would split it."], "caution": "Some of these results are doubtful; see the notes after them.", "structure": {"cell": {"a": 8.221, "c": 13.316}, "sites": [["La", "4c", 0, 0, 0], ["La", "16l", 0.1592, 0.6592, 0.1459], ["Pd", "8h", 0.3673, 0.8673, 0], ["As", "4a", 0, 0, 0.25]], "relaxed_in": "r²SCAN", "starting_structure": "a guess, made by putting other elements into a structure that a learned potential had relaxed, and scaling its cell"}, "values": {"sites": {"La1": {"Vzz_1e21_V_per_m2": -0.46, "asymmetry": 0.0, "isotope": "139La", "quadrupole_coupling_size_MHz": 2.28, "highest_NQR_line_MHz": 0.489}, "La2": {"Vzz_1e21_V_per_m2": 6.97, "asymmetry": 0.02, "isotope": "139La", "quadrupole_coupling_size_MHz": 34.7, "highest_NQR_line_MHz": 7.44}, "Pd": {"Vzz_1e21_V_per_m2": null}, "As": {"Vzz_1e21_V_per_m2": -2.81, "asymmetry": 0.0, "Vzz_axis": "along c (towards a neighbouring La)", "isotope": "75As", "quadrupole_coupling_size_MHz": 21.1, "highest_NQR_line_MHz": 10.6}}}, "ground_state": {"method": "r²SCAN", "program": "dft", "energy_above_hull_meV_per_atom": 98, "magnetic_order": "ferromagnetic", "kind_of_order_is_decided_in_this_method": false}, "notes_on_the_results": {"notes": ["In 10²¹ V/m², Vzz comes out as −4.57 (asymmetry 0.26) at Pd. That isn't given as a value, since it's what is left of large parts that cancel, on which our codes have disagreed.", "By Löwdin's projections, As's p orbital along the axis of Vzz holds 1.32 electrons, and the two across it 1.29 each on average. These counts move charge from anions to cations, so they compare only between sites with like neighbours, and to about 0.03 electron. In our tests an imbalance of under 0.2 electron followed the gradient poorly.", "At La1 and La2, a coarser mesh of k-points may change the gradient by up to a quarter, or by 0.04 × 10²¹ V/m² where it is small.", "The remaining notes are on the crystal's structure and ground state.", "The magnetic order is undecided, since the lowest states are too close to rank with confidence. DFT often gives a metal weak moments that the real one lacks, so this one's may not be real."]}, "run_times": {"this_property": ["r²SCAN single point with electric field gradients, 2 runs (16 atoms, spin-polarised): 41 s (200 k-points) and 2.4 min (432 k-points) on 16 vCPUs.", "r²SCAN single point (16 atoms, 200 k-points, spin-polarised): 46 s on 16 vCPUs (AMD EPYC).", "Together these used 61 vCPU-minutes."]}}